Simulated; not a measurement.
{"formula": "HfZrTiPd4As4", "space_group": "Pm", "property": "band gap", "method": {"name": "HSE06, without phonons or spin–orbit coupling, but for the values that name the coupling", "program": "dft", "known_error": "In our tests HSE06 closed several narrow gaps, of up to 0.3 eV, and an optical one of 0.75 eV. A zero can also be false where the real crystal has a lower symmetry."}, "values": {"band_gap_eV": 0.0, "band_gap_with_spin_orbit_eV": 0.0}, "structure": {"cell": {"a": 6.519, "b": 3.891, "c": 7.653, "beta": 90.32}, "sites": [["Hf", "1a", 0, 0, 0], ["Zr", "1b", 0.4277, 0.5, 0.4942], ["Ti", "1a", 0.509, 0, 0.8705], ["Pd", "1a", 0.1088, 0, 0.6234], ["Pd", "1a", 0.5978, 0, 0.2431], ["Pd", "1b", 0.3236, 0.5, 0.1229], ["Pd", "1b", 0.8166, 0.5, 0.743], ["As", "1a", 0.1837, 0, 0.3065], ["As", "1a", 0.7082, 0, 0.5625], ["As", "1b", 0.2289, 0.5, 0.8104], ["As", "1b", 0.7229, 0.5, 0.0604]], "relaxed_in": "r²SCAN", "starting_structure": "a calculated one from the Open Quantum Materials Database"}, "ground_state": {"method": "r²SCAN", "program": "dft", "energy_above_hull_meV_per_atom": 17, "band_gap_eV": 0.0, "band_gap_with_spin_orbit_eV": 0.0, "magnetic_order": "none"}, "notes_on_the_results": {"notes": ["The valence and conduction bands overlap, by at least 0.43 eV.", "When HSE06 is made self-consistent with spin–orbit coupling, any gap is still under 0.05 eV."]}, "run_times": {"this_property": ["HSE06 single point with band energies (11 atoms, 72 k-points, bands at 14 k-points): 81 s on 16 vCPUs (Intel Xeon).", "HSE06+SOC single point with band energies (11 atoms, 72 k-points, bands at 2 k-points): 4.3 min on 32 vCPUs (Intel Xeon).", "Together these used 2.7 vCPU-hours."]}}